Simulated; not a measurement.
{"series": "AlN with 4 Zn on cation sites and 4 Hf on cation sites, in a cell of 48 formula units, as a film", "what_changes": "the strain", "about": "These values are gathered from the members' own records, and the series may have further members that aren't given here. A pair of members is compared in the methods that have both. The methods disagree on it if two put it in opposite orders, each by more than any stated margin, and it's otherwise too close to tell if one is within that margin. Signs are counted likewise. A percentage is null where the mean size is within the margin. Agreement between methods doesn't show that they're right.", "quantities": [{"quantity": "the wurtzite phase's gap, in eV", "methods_and_checks": ["DFT, from structures that the learned potential PET-MAD proposed. Each semilocal functional has its own relaxations, and any other method is a single point on those of r²SCAN+rVV10. A film is a bulk cell, strained from its own composition's stress-free wurtzite phase. The gap counts a defect's level. The nearest checks against measurements follow. The HSE06 gap, against AlScN, AlBN, AlYN and ZnMgO films: 12% off on 13 values (mark 10%); the changes are 39% off; 7 of 8 go the right way. This missed our marks."], "members": [{"member": "-3%", "r²SCAN+rVV10": 2.84, "r²SCAN": 2.87, "PBEsol": 2.43, "LDA": 2.42, "HSE06": 3.67}, {"member": "-2%", "r²SCAN+rVV10": 2.94, "r²SCAN": 2.96, "PBEsol": 2.53, "LDA": 2.52, "HSE06": 3.76}, {"member": "-1%", "r²SCAN+rVV10": 2.92, "r²SCAN": 2.95, "PBEsol": 2.52, "LDA": 2.5, "HSE06": 3.74}, {"member": "0%", "r²SCAN+rVV10": 2.91, "r²SCAN": 2.94, "PBEsol": 2.51, "LDA": 2.49, "HSE06": 3.74}, {"member": "1%", "r²SCAN+rVV10": 2.9, "r²SCAN": 2.93, "PBEsol": 2.49, "LDA": 2.47, "HSE06": 3.72}, {"member": "2%", "r²SCAN+rVV10": 2.88, "r²SCAN": 2.91, "PBEsol": 2.47, "LDA": 2.45, "HSE06": 3.7}, {"member": "3%", "r²SCAN+rVV10": 2.86, "r²SCAN": 2.89, "PBEsol": 2.45, "LDA": 2.42, "HSE06": 3.67}], "agreement": {"margin": 0.03, "all methods": {"on_each_member's_sign": {"agree": 7, "disagree": 0}, "on_each_pair's_order": {"agree": 10, "disagree": 0, "too_close_to_tell": 11}}, "r²SCAN against r²SCAN+rVV10": {"on_each_member's_sign": {"agree": 7, "disagree": 0}, "on_each_pair's_order": {"agree": 11, "disagree": 0, "too_close_to_tell": 10}, "mean_difference": 0.0286, "mean_absolute_difference_as_percent_of_the_mean_size": 1.0, "mean_absolute_difference_in_changes_between_members_as_percent_of_their_mean_size": 6.7}, "PBEsol against r²SCAN+rVV10": {"on_each_member's_sign": {"agree": 7, "disagree": 0}, "on_each_pair's_order": {"agree": 12, "disagree": 0, "too_close_to_tell": 9}, "mean_difference": -0.407, "mean_absolute_difference_as_percent_of_the_mean_size": 14.1, "mean_absolute_difference_in_changes_between_members_as_percent_of_their_mean_size": 11.1}, "LDA against r²SCAN+rVV10": {"on_each_member's_sign": {"agree": 7, "disagree": 0}, "on_each_pair's_order": {"agree": 11, "disagree": 0, "too_close_to_tell": 10}, "mean_difference": -0.426, "mean_absolute_difference_as_percent_of_the_mean_size": 14.7, "mean_absolute_difference_in_changes_between_members_as_percent_of_their_mean_size": 20.0}, "HSE06 against r²SCAN+rVV10": {"on_each_member's_sign": {"agree": 7, "disagree": 0}, "on_each_pair's_order": {"agree": 11, "disagree": 0, "too_close_to_tell": 10}, "mean_difference": 0.821, "mean_absolute_difference_as_percent_of_the_mean_size": 28.4, "mean_absolute_difference_in_changes_between_members_as_percent_of_their_mean_size": 17.8}}}, {"quantity": "the barrier to uniform reversal by the layered hexagonal structure, in meV per formula unit", "methods_and_checks": ["DFT, from structures that the learned potential PET-MAD proposed. Each semilocal functional has its own relaxations, and any other method is a single point on those of r²SCAN+rVV10. A film is a bulk cell, strained from its own composition's stress-free wurtzite phase. A barrier is its top over the starting state, so it leaves out the larger climb from any lower structure on the way. Barriers have no measured values. The nearest checks against measurements follow, for r²SCAN+rVV10. The steepest slope of a uniform reversal's energy against its polarisation, in stress-free cells, against alloy films' coercive fields: 4.0 times as large on 9 values (mark 50%). This missed our marks. In clamped AlScN it's 6 times. Films switch by nuclei and moving walls. That slope's relative changes, against those of coercive fields: the changes are 39% off; 12 of 14 go the right way. This met our marks."], "members": [{"member": "-3%", "r²SCAN+rVV10": 591.0, "r²SCAN": 587.9, "PBEsol": 553.2, "LDA": 572.2, "HSE06": 587.0}, {"member": "-2%", "r²SCAN+rVV10": 508.5, "r²SCAN": 508.8, "PBEsol": 470.6, "LDA": 485.4, "HSE06": 505.9}, {"member": "-1%", "r²SCAN+rVV10": 430.8, "r²SCAN": 433.4, "PBEsol": 394.0, "LDA": 404.9, "HSE06": 429.5}, {"member": "0%", "r²SCAN+rVV10": 358.6, "r²SCAN": 363.1, "PBEsol": 323.3, "LDA": 330.8, "HSE06": 358.6}, {"member": "1%", "r²SCAN+rVV10": 291.4, "r²SCAN": 297.5, "PBEsol": 258.1, "LDA": 262.5, "HSE06": 292.7}, {"member": "2%", "r²SCAN+rVV10": 228.7, "r²SCAN": 236.0, "PBEsol": 197.7, "LDA": 199.5, "HSE06": 231.1}, {"member": "3%", "r²SCAN+rVV10": 170.0, "r²SCAN": 178.1, "PBEsol": 141.7, "LDA": 141.1, "HSE06": 173.5}], "agreement": {"margin": 2.0, "all methods": {"on_each_member's_sign": {"agree": 7, "disagree": 0}, "on_each_pair's_order": {"agree": 21, "disagree": 0}}, "r²SCAN against r²SCAN+rVV10": {"on_each_member's_sign": {"agree": 7, "disagree": 0}, "on_each_pair's_order": {"agree": 21, "disagree": 0}, "mean_difference": 3.69, "mean_absolute_difference_as_percent_of_the_mean_size": 1.2, "mean_absolute_difference_in_changes_between_members_as_percent_of_their_mean_size": 2.6}, "PBEsol against r²SCAN+rVV10": {"on_each_member's_sign": {"agree": 7, "disagree": 0}, "on_each_pair's_order": {"agree": 21, "disagree": 0}, "mean_difference": -34.3, "mean_absolute_difference_as_percent_of_the_mean_size": 9.3, "mean_absolute_difference_in_changes_between_members_as_percent_of_their_mean_size": 2.3}, "LDA against r²SCAN+rVV10": {"on_each_member's_sign": {"agree": 7, "disagree": 0}, "on_each_pair's_order": {"agree": 21, "disagree": 0}, "mean_difference": -26.1, "mean_absolute_difference_as_percent_of_the_mean_size": 7.1, "mean_absolute_difference_in_changes_between_members_as_percent_of_their_mean_size": 2.3}, "HSE06 against r²SCAN+rVV10": {"on_each_member's_sign": {"agree": 7, "disagree": 0}, "on_each_pair's_order": {"agree": 21, "disagree": 0}, "mean_difference": -0.1, "mean_absolute_difference_as_percent_of_the_mean_size": 0.6, "mean_absolute_difference_in_changes_between_members_as_percent_of_their_mean_size": 1.8}}}, {"quantity": "the barrier on the lowest free path found, in meV per formula unit", "methods_and_checks": ["DFT, from structures that the learned potential PET-MAD proposed. Each semilocal functional has its own relaxations, and any other method is a single point on those of r²SCAN+rVV10. A film is a bulk cell, strained from its own composition's stress-free wurtzite phase. A barrier is its top over the starting state, so it leaves out the larger climb from any lower structure on the way. On a free path the rows of atoms needn't reverse in step, so its barrier depends on the cell's size. The main method is r²SCAN+rVV10. The other methods have only the saddle that is highest in the main one. Barriers have no measured values. The nearest checks against measurements follow, for r²SCAN+rVV10. The steepest slope of a uniform reversal's energy against its polarisation, in stress-free cells, against alloy films' coercive fields: 4.0 times as large on 9 values (mark 50%). This missed our marks. In clamped AlScN it's 6 times. Films switch by nuclei and moving walls. That slope's relative changes, against those of coercive fields: the changes are 39% off; 12 of 14 go the right way. This met our marks."], "members": [{"member": "-3%", "r²SCAN+rVV10": 97.2, "r²SCAN": 92.0, "PBEsol": 95.3, "LDA": 100.2, "HSE06": 91.6}, {"member": "-2%", "r²SCAN+rVV10": 94.9, "r²SCAN": 90.2, "PBEsol": 92.7, "LDA": 97.3, "HSE06": 90.0}, {"member": "-1%", "r²SCAN+rVV10": 90.1, "r²SCAN": 85.9, "PBEsol": 87.4, "LDA": 91.3, "HSE06": 85.9}, {"member": "0%", "r²SCAN+rVV10": 83.1, "r²SCAN": 80.0, "PBEsol": 80.8, "LDA": 83.9, "HSE06": 80.1}, {"member": "1%", "r²SCAN+rVV10": 77.6, "r²SCAN": 75.2, "PBEsol": 74.9, "LDA": 77.5, "HSE06": 75.3}, {"member": "2%", "r²SCAN+rVV10": 71.5, "r²SCAN": 69.6, "PBEsol": 68.5, "LDA": 70.6, "HSE06": 69.7}, {"member": "3%", "r²SCAN+rVV10": 69.7, "r²SCAN": 68.4, "PBEsol": 65.1, "LDA": 66.9, "HSE06": 68.1}], "agreement": {"margin": 2.0, "all methods": {"on_each_member's_sign": {"agree": 7, "disagree": 0}, "on_each_pair's_order": {"agree": 19, "disagree": 0, "too_close_to_tell": 2}}, "r²SCAN against r²SCAN+rVV10": {"on_each_member's_sign": {"agree": 7, "disagree": 0}, "on_each_pair's_order": {"agree": 19, "disagree": 0, "too_close_to_tell": 2}, "mean_difference": -3.26, "mean_absolute_difference_as_percent_of_the_mean_size": 3.9, "mean_absolute_difference_in_changes_between_members_as_percent_of_their_mean_size": 13.5}, "PBEsol against r²SCAN+rVV10": {"on_each_member's_sign": {"agree": 7, "disagree": 0}, "on_each_pair's_order": {"agree": 20, "disagree": 0, "too_close_to_tell": 1}, "mean_difference": -2.77, "mean_absolute_difference_as_percent_of_the_mean_size": 3.3, "mean_absolute_difference_in_changes_between_members_as_percent_of_their_mean_size": 7.1}, "LDA against r²SCAN+rVV10": {"on_each_member's_sign": {"agree": 7, "disagree": 0}, "on_each_pair's_order": {"agree": 20, "disagree": 0, "too_close_to_tell": 1}, "mean_difference": 0.514, "mean_absolute_difference_as_percent_of_the_mean_size": 1.9, "mean_absolute_difference_in_changes_between_members_as_percent_of_their_mean_size": 17.8}, "HSE06 against r²SCAN+rVV10": {"on_each_member's_sign": {"agree": 7, "disagree": 0}, "on_each_pair's_order": {"agree": 19, "disagree": 0, "too_close_to_tell": 2}, "mean_difference": -3.34, "mean_absolute_difference_as_percent_of_the_mean_size": 4.0, "mean_absolute_difference_in_changes_between_members_as_percent_of_their_mean_size": 14.2}}}, {"quantity": "the polarisation that reverses by the layered hexagonal structure, in μC/cm²", "methods_and_checks": ["DFT, from structures that the learned potential PET-MAD proposed. Each semilocal functional has its own relaxations, and any other method is a single point on those of r²SCAN+rVV10. A film is a bulk cell, strained from its own composition's stress-free wurtzite phase. The nearest checks against measurements follow, for r²SCAN+rVV10. The polarisation, against the remanent one of AlScN, AlBN, AlYN, AlGdN, GaScN and ZnMgO films: 7% off on 15 values (mark 10%); the changes are 37% off; 6 of 6 go the right way. This met our marks."], "members": [{"member": "-3%", "r²SCAN+rVV10": 142.1, "r²SCAN": 141.6, "PBEsol": 141.4, "LDA": 143.9}, {"member": "-2%", "r²SCAN+rVV10": 136.5, "r²SCAN": 136.1, "PBEsol": 135.7, "LDA": 138.0}, {"member": "-1%", "r²SCAN+rVV10": 131.0, "r²SCAN": 130.8, "PBEsol": 130.1, "LDA": 132.2}, {"member": "0%", "r²SCAN+rVV10": 125.7, "r²SCAN": 125.5, "PBEsol": 124.5, "LDA": 126.5}, {"member": "1%", "r²SCAN+rVV10": 120.4, "r²SCAN": 120.4, "PBEsol": 119.1, "LDA": 120.8}, {"member": "2%", "r²SCAN+rVV10": 115.2, "r²SCAN": 115.4, "PBEsol": 113.6, "LDA": 115.2}, {"member": "3%", "r²SCAN+rVV10": 109.9, "r²SCAN": 110.3, "PBEsol": 107.9, "LDA": 109.3}], "agreement": {"margin": 0.3, "all methods": {"on_each_member's_sign": {"agree": 7, "disagree": 0}, "on_each_pair's_order": {"agree": 21, "disagree": 0}}, "r²SCAN against r²SCAN+rVV10": {"on_each_member's_sign": {"agree": 7, "disagree": 0}, "on_each_pair's_order": {"agree": 21, "disagree": 0}, "mean_difference": -0.1, "mean_absolute_difference_as_percent_of_the_mean_size": 0.2, "mean_absolute_difference_in_changes_between_members_as_percent_of_their_mean_size": 2.7}, "PBEsol against r²SCAN+rVV10": {"on_each_member's_sign": {"agree": 7, "disagree": 0}, "on_each_pair's_order": {"agree": 21, "disagree": 0}, "mean_difference": -1.21, "mean_absolute_difference_as_percent_of_the_mean_size": 1.0, "mean_absolute_difference_in_changes_between_members_as_percent_of_their_mean_size": 3.9}, "LDA against r²SCAN+rVV10": {"on_each_member's_sign": {"agree": 7, "disagree": 0}, "on_each_pair's_order": {"agree": 21, "disagree": 0}, "mean_difference": 0.729, "mean_absolute_difference_as_percent_of_the_mean_size": 0.7, "mean_absolute_difference_in_changes_between_members_as_percent_of_their_mean_size": 7.3}}}]}